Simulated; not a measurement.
{"formula": "Sc2Mn3Ge", "space_group": "Ama2", "property": "magnetic ground state among collinear orders", "method": {"name": "r²SCAN", "program": "dft", "known_error": "On metals of V to Ni other than oxides and halides in our tests, it told rightly whether a magnet has a net moment or is an antiferromagnet in 82 of 96, made strong magnets' net moments 14% too large on average, and gave moments to 13 of 22 that have no magnetic order. Its competing phases and elements may have used any of our builds. Put on one zero, their energies agreed within 0.13 meV per atom in nine of ten, but about one magnetic run in fifty ended in another state."}, "notes": ["The moments are spins alone, and a site's is that within a sphere whose radius is about 0.4 of its atom's shortest bond.", "A label such as Mn3 counts that element's sites, in the structure's order.", "Plain r²SCAN's moments in the antiferromagnetic metals that we tested were about right where the measured ones are large, but 1 to 2 μB too high where those are about 2 μB or less. Plain r²SCAN also gives moments, small or large, to many metals that have no magnetic order.", "r²SCAN's large moments on Mn made several metals' volumes over 5% too large in our tests."], "caution": "Some of these results are doubtful; see the notes after them.", "structure": {"cell": {"a": 8.376, "b": 9.153, "c": 5.252}, "sites": [["Sc", "8c", 0.0644, 0.1701, 0], ["Mn", "4b", 0.25, 0.1715, 0.4925], ["Mn", "4b", 0.25, 0.413, 0.7153], ["Mn", "4b", 0.25, 0.4171, 0.2308], ["Ge", "4a", 0, 0, 0.4631]], "relaxed_in": "r²SCAN", "starting_structure": "a calculated one from the Alexandria database"}, "values": {"magnetic_order": "antiferromagnetic", "kind_of_order_is_decided_in_this_method": true, "net_moment_μB_per_formula_unit": 0.0, "site_moments_μB": {"Sc": [0.24, -0.24], "Mn3": [3.48, -3.48], "Mn2": [3.22, -3.22], "Mn1": [3.34, -3.34]}, "list_of_orders": [{"order": "the ground state's order (spins opposed in 2/3 of the Mn–Mn pairs at 2.60 Å, 2/3 at 2.79 Å, 2/3 at 4.45 Å and 1/3 at 4.66 Å)", "energy_meV_per_magnetic_atom": -18.7}, {"order": "spins opposed in 2/3 of the Mn–Mn pairs at 2.60 Å, 2/3 at 2.79 Å, 1/3 at 4.45 Å and 1/3 at 4.66 Å", "energy_meV_per_magnetic_atom": -10.2}, {"order": "parallel spins on Mn with Sc opposed", "energy_meV_per_magnetic_atom": 0}, {"order": "spins opposed in 2/3 of the Mn–Mn pairs at 2.60 Å, 2/3 at 2.79 Å, 2/3 at 4.45 Å and 2/3 at 4.66 Å", "energy_meV_per_magnetic_atom": 5.8}]}, "ground_state": {"method": "r²SCAN", "program": "dft", "energy_above_hull_meV_per_atom": 66}, "notes_on_the_results": {"notes": ["By their coarse meshes of k-points, the list's energies can be several meV off.", "The crystal's relaxation began in space group P6_3/mmc with 12 atoms in the primitive cell, and didn't keep that symmetry.", "Spins are opposed in all of the Mn1–Mn2 pairs at 2.50 Å and in all of the Mn2–Mn3 pairs at 2.54 Å. The spins form (101) layers 1.0 to 1.2 Å apart, two up and two down. In the usual hexagonal axes of the undistorted crystal, they are (112) layers.", "This is the lowest state found from 12 collinear starts. The list's distances and energies, per Mn, are from rougher runs with fewer k-points, on the structure relaxed from parallel spins. With the two compared states relaxed and with the full k-points, this state lies 68 meV per Mn below the state whose large Mn spins are parallel. The list leaves out further states, from +24 up.", "By our own fit to the orders' energies, the couplings compete. So a non-collinear order, which this search leaves out, is likely to be lower.", "This order ends lower than in the list, after a relaxation that strains the crystal by up to 2.5% and shifts atoms by up to 0.11 Å."]}}